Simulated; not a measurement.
{"formula": "Ru2TiSn", "space_group": "Fm-3m", "property": "relaxed structure and ground state", "method": {"name": "PBE", "program": "VASP 6.6.1", "in_general": "The crystal is relaxed with density functional theory in VASP, a plane-wave PAW code, using PBE, a GGA functional, with spin. DFT starts from a learned potential's guess (PET-MAD or PET-OMat) where that lies near the starting structure, and from the starting structure too where the guess goes far. A few collinear magnetic orders are tried wherever a moment survives, and the relaxation keeps the starting symmetry unless such an order lowers it. All this is at 0 K, for perfectly ordered crystals, without zero-point energy, spin–orbit coupling, a Hubbard U or long-range dispersion forces. VASP gives the energies, forces and stresses, and our own optimiser moves the atoms and the cell, with the stress corrected for the finite cutoff."}, "structure": {"cell": {"a": 6.294}, "sites": [["Ru", "8c", 0.25, 0.25, 0.25], ["Ti", "4a", 0, 0, 0], ["Sn", "4b", 0.5, 0.5, 0.5]], "relaxed_in": "PBE", "starting_structure": "a calculated one from the Materials Cloud three-dimensional crystals database, as copied in the data set Massive Atomic Diversity", "before_relaxation": {"space_group": "Fm-3m", "cell": {"a": 6.216}, "sites": [["Ru", "8c", 0.25, 0.25, 0.25], ["Ti", "4a", 0, 0, 0], ["Sn", "4b", 0.5, 0.5, 0.5]]}}, "values": {"volume_Å3_per_atom": 15.58, "density_g_per_cm3": 9.82, "formation_energy_eV_per_atom": -0.553, "band_gap_eV": 0.0, "magnetic_order": "none"}, "notes_on_the_results": {"notes": ["Relaxed Ru₂TiSn: space group Fm-3m, 4 atoms in the primitive cell, 15.58 Å³ per atom, 9.82 g/cm³", "Neighbours: Ru has 4 Ti at 2.73 Å, 4 Sn at 2.73 Å and 6 Ru at 3.15 Å. Ti has 8 Ru at 2.73 Å and 6 Sn at 3.15 Å. Sn has 8 Ru at 2.73 Å and 6 Ti at 3.15 Å.", "Formation energy: −0.553 eV per atom, from hcp Ru (space group P6_3/mmc), hcp Ti (space group P6_3/mmc) and grey Sn (space group Fd-3m).", "Magnetism: no moments. No lower state came from starting with parallel spins.", "Band gap (PBE): none, as the valence and conduction bands overlap, by at least 0.03 eV. The density of states at the Fermi level, averaged over about 0.1 eV, is 0.03 per eV per atom."]}, "run_times": {"this_calculation": ["VASP, PBE single point, 3 runs (4 atoms, light settings): from 15 s (7×7×7 k-mesh) to 28 s (4×4×4 k-mesh, spin-polarised) on 16 vCPUs, summing to 64 s.", "The learned potential PET-OMat, finite-difference Hessian to precondition DFT's relaxation, 2 runs (4 atoms): 8 s each on 4 vCPUs (Intel Xeon).", "VASP, PBE relaxation, 2 runs (4 atoms, 2 steps): 24 s (7×7×7 k-mesh) and 39 s (12×12×12 k-mesh) on 16 vCPUs (Intel Xeon).", "VASP, PBE single point with band energies (4 atoms, 9×9×9 k-mesh, bands at 259 k-points): 69 s on 16 vCPUs (AMD EPYC).", "Together these used 53 vCPU-minutes."]}}